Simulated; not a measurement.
{"formula": "TaW2", "space_group": "C2/m", "property": "plasma frequency and Fermi velocity", "method": {"name": "r²SCAN", "program": "The DFT code and BoltzTraP2 26.3.1", "known_error": "In our tests on 28 metals, its plasma frequencies missed the measured ones by 13% in the median and were mostly too high, most of all in the magnets Fe and FeSn, at 1.7 and 2.6 times the measured."}, "notes": ["BoltzTraP2 interpolated the bands from 614 irreducible k-points. The sums over the Fermi surface are at 300 K, without spin–orbit coupling. The plasma frequency is Drude's, unscreened. All electrons are taken to have one mean free path λ, which isn't calculated. Correlations that make electrons heavier are left out."], "caution": "The crystal's structure or ground state is in some doubt; see the notes after the results.", "values": {"plasma_frequency_eV": 6.33, "rms_fermi_velocity_1e5_m_per_s": 8.01, "resistivity_times_mean_free_path_1e-16_ohm_m2": 10.7, "lowest_plasma_frequency_eV": 5.71, "highest_plasma_frequency_eV": 6.76, "resistivity_times_mean_free_path_along_best_axis_1e-16_ohm_m2": 9.23, "resistivity_times_mean_free_path_along_worst_axis_1e-16_ohm_m2": 13.4}, "structure": {"cell": {"a": 10.163, "b": 3.196, "c": 6.43, "beta": 108.78}, "sites": [["Ta", "4i", 0.1644, 0, 0.0854], ["W", "4i", 0.1647, 0, 0.5798], ["W", "4i", 0.4998, 0, 0.2558]], "relaxed_in": "r²SCAN", "starting_structure": "a calculated one from the Alexandria database"}, "ground_state": {"method": "r²SCAN", "program": "dft", "energy_above_hull_meV_per_atom": 24, "magnetic_order": "none"}, "notes_on_the_results": {"notes": ["The plasma frequency is 6.76 eV along b, 6.47 at 8° from the normal to the ab plane and 5.71 at 8° from a, with a root mean square of 6.33. On their own k-mesh, these sums have 0.39 states per eV and atom at the Fermi level.", "The resistivity times λ is 9.23 × 10⁻¹⁶ Ω m² along b, 10.3 at 9° from c and 13.4 at 9° from the normal to the bc plane, with a harmonic mean of 10.7.", "The remaining notes are on the crystal's structure and ground state.", "The crystal lies 24 meV per atom above another structure of this formula, one from OQMD in space group I4/mmm."]}, "run_times": {"this_property": ["r²SCAN single point with band energies (6 atoms, 480 k-points, bands at 221 k-points): 26 s on 4 vCPUs (Intel Xeon).", "r²SCAN single point with band energies, 2 runs (6 atoms, 480 k-points): 15 s (bands at 320 k-points) and 17 s (bands at 614 k-points) on 16 vCPUs (Intel Xeon).", "BoltzTraP2, band interpolation and Boltzmann transport, 2 runs (6 atoms, 7 bands): 15 s (614 irreducible k-points) and 16 s (221 irreducible k-points) on 4 vCPUs (Intel Xeon).", "Together these used 12 vCPU-minutes."]}}